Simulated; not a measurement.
{"material": "amorphous SiO₂/largely crystalline HfO₂ with an oxide layer of 75% Sn and 25% Nd", "family": "dipole layers between amorphous silica and largely crystalline hafnia", "design": {"dopant": "Sn", "codopant": "Nd", "share": 25}, "added_cations_1e14_per_cm2": {"Nd": 1.81, "Sn": 5.44}, "method": "Learned potentials made this structure. NEP89 quenched the two films, and PET-MAD relaxed them, and then, with every mass set to 25 u, melted the middle of the stack at 5000 K, held it at 3200 K for 4.5 ps, cooled it to 1400 K in 9 ps and then to 100 K, and relaxed it. r²SCAN in our DFT code at 500 eV (PAW, Γ point, dipole correction) then relaxed it for up to 12 steps, towards 0.12 eV/Å. Atoms tagged 0 stayed where the potentials put them, and those tagged 2 moved as one body. The undoped stacks' and crystalline oxides' values were calculated beforehand in our DFT code, with the same PAW files. A threshold shift is the vacuum step of a blank, which is the same stack with a layer of HfO₂, less this stack's. The learned potential is poor for open 4f shells, so it melted La in place of Nd, and only the DFT relaxation tells the two apart. There Nd is trivalent, with its 4f electrons held in the core, so their levels are left out of the gap.", "check_against_measurements": "This method missed its check: for six elements, differences between mean shifts were 0.32 V off, where 0.25 was allowed and predicting no change gives 0.44. That supports a large change's direction, and not its size. The other quantities are unchecked. No measured shift was compared for Nd. No measured shift was compared for Sn.", "limits": "There is no silicon channel, gate metal or fixed charge, and the layer was put at the interface by hand. The potentials have no explicit long-range electrostatics. PET-MAD's energies favour large dipoles more than r²SCAN's do, so it probably exaggerates differences between layers. The slab's free faces can set its gap. The melt's height is fixed by an assumed volume for each oxide, which the added thickness mostly repeats.", "note": "This is one small glass. Its step scatters from glass to glass by 0.6 to 1.2 V, depending on the layer, so only the mean of many is a prediction. A state's shares are as our DFT code divides it among the atoms, and another division would give other shares.", "caution": "Some of these results are doubtful; see the notes after them.", "zero_of_the_shifts": "The blank only adds HfO₂ to HfO₂, which should shift nothing, yet its vacuum step lies 0.26 ± 0.05 V from that of the stack with no layer, for an unknown cause. So the zero of these shifts is unsure by about that much, and those from the blank were mostly more negative than the measured ones. This layer's mean shift is negative from the blank and positive from the stack with no layer, so the calculation doesn't show which way it moves a threshold.", "threshold_shift_of_all_cells_V": {"mean": -0.174, "standard_error": 0.07, "cells": 122, "mean_from_the_stack_with_no_layer": 0.072}, "left_out_of_the_mean_because": "the gap was under 0.2 eV", "r2SCAN": {"vacuum_step_hafnia_less_silica_eV": -0.34, "slab_gap_eV": 0.009, "highest_filled_state_shares": {"Si": 0.02, "O": 0.75, "Hf": 0.02, "Sn": 0.22, "Nd": 0.0}, "lowest_empty_state_shares": {"Si": 0.01, "O": 0.78, "Hf": 0.02, "Sn": 0.19, "Nd": 0.0}, "threshold_shift_V": -1.752, "largest_force_left_eV_per_angstrom": 0.095, "dopants": {"Nd": {"effective_coordination_number": 7.23, "oxygen_bond_angstrom": 2.534, "share_of_its_oxygens_on_Si": 0.27, "share_of_its_oxygens_on_Hf": 0.93}, "Sn": {"effective_coordination_number": 4.63, "oxygen_bond_angstrom": 2.021, "share_of_its_oxygens_on_Si": 0.52, "share_of_its_oxygens_on_Hf": 0.44}}, "Si_O_Si_bridges": 40, "oxygens_on_one_Si": 16, "O_O_bonds": 0}, "structure_from_the_learned_potentials": {"cell_angstrom": [10.5, 10.5, 29.0], "elements": "Si O Si Si Si O O O O Si O O Si O O O O O Si O O Si O O Si Si O Si O Si O O O O Si O O Si O Si O O O Si Si O Si Si Si O Si O O O Si O O O O O O O O Si O O O O O Si O O O Hf Hf Hf Hf Hf Hf O Hf O Hf O O O O O Hf Hf O O O O Hf O O O Hf O O O O O Hf O O O O Hf Hf Hf Hf O O O O O O O O Hf O Hf O O O Hf O O O O Hf O O O O Hf O Hf O O Hf O Sn O O O O O Sn O Nd O Sn O O O O Sn O Sn Nd Sn O O O", "tags": "11110110001110111110001100100110001001000111100100111100011001000011011112122121111121212221122221111212121121221211221111211221112211222222122211111111111111111111111", "positions_angstrom": [[9.093, 8.677, 11.591], [8.432, 10.17, 11.798], [4.7, 8.471, 10.544], [2.248, 7.14, 9.402], [8.864, 7.868, 6.239], [10.109, 1.696, 11.983], [1.32, 5.903, 9.936], [5.533, 2.681, 6.576], [7.373, 4.471, 5.937], [2.384, 2.802, 8.792], [8.1, 5.975, 15.012], [9.447, 4.466, 10.162], [5.262, 4.877, 11.828], [10.433, 10.126, 8.467], [4.325, 9.987, 10.172], [8.834, 1.245, 9.695], [8.382, 8.175, 10.232], [3.251, 1.73, 9.591], [7.429, 7.511, 9.166], [9.747, 3.645, 5.288], [7.304, 3.575, 8.381], [9.928, 2.061, 5.668], [6.707, 5.176, 12.542], [0.169, 8.753, 11.286], [4.35, 5.27, 8.696], [6.373, 3.944, 7.087], [3.02, 8.015, 10.597], [0.784, 9.171, 7.455], [3.167, 4.187, 8.577], [4.167, 6.717, 13.951], [0.85, 4.276, 12.007], [6.188, 0.344, 5.558], [8.029, 0.079, 7.403], [1.421, 7.861, 8.141], [0.565, 4.514, 10.453], [2.064, 2.247, 7.329], [4.922, 0.519, 7.91], [5.903, 1.932, 11.801], [10.311, 8.581, 6.318], [8.949, 4.845, 6.069], [3.718, 6.763, 8.776], [6.417, 4.075, 15.099], [10.063, 8.949, 19.089], [8.447, 4.659, 8.913], [4.598, 0.857, 9.439], [1.906, 10.106, 6.772], [2.13, 1.106, 6.195], [8.718, 1.184, 11.333], [5.07, 1.144, 6.41], [5.334, 5.141, 7.428], [0.754, 0.086, 14.39], [5.368, 8.403, 11.997], [5.756, 1.636, 10.199], [7.503, 5.908, 9.267], [7.746, 10.481, 5.797], [3.649, 1.097, 5.612], [9.071, 6.394, 5.564], [5.06, 5.074, 10.202], [5.054, 3.284, 12.119], [9.815, 1.931, 7.297], [0.899, 1.515, 5.197], [5.359, 0.789, 12.774], [9.45, 4.824, 7.626], [9.256, 0.728, 8.236], [8.181, 7.773, 7.724], [7.981, 8.925, 5.358], [4.118, 5.788, 12.586], [7.513, 2.115, 11.884], [8.751, 1.072, 5.08], [7.416, 4.781, 13.992], [5.878, 7.982, 9.457], [1.077, 3.21, 9.607], [7.117, 8.92, 18.953], [7.015, 9.236, 23.491], [2.646, 4.148, 15.435], [8.765, 6.651, 22.392], [5.263, 1.4, 22.389], [3.128, 4.02, 18.588], [5.263, 6.649, 22.393], [8.665, 3.856, 13.634], [5.881, 5.72, 16.376], [5.112, 10.386, 15.555], [6.754, 4.918, 19.706], [10.446, 1.573, 17.988], [1.762, 0.03, 23.86], [8.762, 1.095, 20.077], [0.018, 5.243, 21.912], [1.524, 3.945, 19.707], [0.014, 9.238, 23.491], [1.763, 6.65, 22.396], [0.011, 10.492, 21.907], [5.222, 10.493, 18.113], [3.377, 1.989, 18.132], [3.512, 10.487, 21.905], [0.014, 3.986, 23.493], [7.015, 2.513, 22.101], [1.762, 2.836, 23.917], [5.474, 6.631, 20.33], [8.696, 7.638, 18.594], [8.203, 8.232, 16.697], [8.916, 3.972, 19.644], [8.765, 8.087, 23.918], [2.968, 6.126, 18.08], [5.263, 0.028, 23.862], [6.887, 0.302, 19.505], [0.015, 7.768, 22.101], [6.738, 3.207, 18.469], [4.774, 4.39, 19.568], [8.762, 0.029, 23.866], [3.557, 6.887, 19.794], [8.765, 1.4, 22.391], [3.514, 9.236, 23.49], [6.34, 9.227, 16.812], [1.764, 8.09, 23.92], [1.826, 1.05, 20.347], [3.185, 2.262, 15.426], [7.016, 10.486, 21.906], [3.513, 7.762, 22.104], [8.72, 6.488, 20.277], [7.001, 9.036, 14.724], [1.622, 6.611, 20.358], [3.537, 0.243, 19.483], [0.013, 2.52, 22.098], [0.155, 0.242, 19.557], [0.036, 7.167, 15.485], [7.015, 7.763, 22.102], [8.761, 5.278, 23.863], [1.727, 1.476, 16.85], [3.492, 8.739, 19.257], [0.504, 1.712, 14.729], [5.264, 2.836, 23.915], [3.51, 5.235, 21.91], [0.052, 5.214, 19.811], [5.236, 1.134, 20.32], [7.011, 5.237, 21.907], [3.513, 2.513, 22.102], [5.262, 5.277, 23.865], [3.512, 3.984, 23.493], [8.765, 2.837, 23.919], [1.761, 1.402, 22.388], [1.657, 3.698, 17.034], [5.264, 8.087, 23.916], [7.014, 3.984, 23.491], [1.764, 5.279, 23.872], [8.668, 2.608, 18.147], [0.742, 4.46, 14.7], [1.896, 10.384, 18.149], [7.084, 5.974, 18.015], [9.853, 9.828, 14.424], [7.548, 0.897, 17.607], [8.865, 8.121, 14.737], [9.078, 3.665, 16.528], [5.408, 2.05, 16.571], [4.379, 4.369, 16.728], [1.491, 10.261, 11.154], [10.087, 6.094, 17.988], [1.67, 10.225, 15.705], [3.787, 8.309, 14.114], [3.086, 6.112, 15.015], [10.432, 3.137, 13.373], [5.641, 6.529, 14.562], [5.361, 9.549, 13.695], [2.69, 8.202, 16.624], [9.912, 5.359, 16.051], [1.715, 10.392, 13.128], [5.114, 7.67, 16.865], [8.739, 7.694, 12.803]]}, "structure_after_r2SCAN": {"cell_angstrom": [10.5, 10.5, 29.0], "elements": "Si O Si Si Si O O O O Si O O Si O O O O O Si O O Si O O Si Si O Si O Si O O O O Si O O Si O Si O O O Si Si O Si Si Si O Si O O O Si O O O O O O O O Si O O O O O Si O O O Hf Hf Hf Hf Hf Hf O Hf O Hf O O O O O Hf Hf O O O O Hf O O O Hf O O O O O Hf O O O O Hf Hf Hf Hf O O O O O O O O Hf O Hf O O O Hf O O O O Hf O O O O Hf O Hf O O Hf O Sn O O O O O Sn O Nd O Sn O O O O Sn O Sn Nd Sn O O O", "tags": "11110110001110111110001100100110001001000111100100111100011001000011011112122121111121212221122221111212121121221211221111211221112211222222122211111111111111111111111", "positions_angstrom": [[9.129, 8.69, 11.501], [8.519, 10.177, 11.767], [4.74, 8.485, 10.463], [2.229, 7.112, 9.361], [8.864, 7.868, 6.239], [10.147, 1.728, 11.933], [1.312, 5.895, 9.889], [5.533, 2.681, 6.576], [7.373, 4.471, 5.937], [2.384, 2.802, 8.792], [8.121, 6.001, 14.908], [9.444, 4.467, 10.162], [5.296, 4.887, 11.781], [10.433, 10.126, 8.467], [4.289, 10.006, 10.164], [8.826, 1.262, 9.679], [8.364, 8.254, 10.164], [3.201, 1.694, 9.617], [7.428, 7.516, 9.136], [9.747, 3.645, 5.288], [7.304, 3.575, 8.381], [9.928, 2.061, 5.668], [6.755, 5.2, 12.429], [0.224, 8.68, 11.16], [4.35, 5.27, 8.696], [6.373, 3.944, 7.087], [2.966, 8.073, 10.549], [0.784, 9.171, 7.455], [3.167, 4.187, 8.577], [4.21, 6.774, 13.839], [0.938, 4.283, 11.943], [6.188, 0.344, 5.558], [8.029, 0.079, 7.403], [1.421, 7.861, 8.141], [0.564, 4.502, 10.413], [2.064, 2.247, 7.329], [4.922, 0.519, 7.91], [5.917, 1.955, 11.738], [10.311, 8.581, 6.318], [8.949, 4.845, 6.069], [3.718, 6.763, 8.776], [6.485, 4.074, 14.945], [10.188, 8.973, 18.911], [8.444, 4.66, 8.912], [4.591, 0.884, 9.425], [1.906, 10.106, 6.772], [2.13, 1.106, 6.195], [8.759, 1.206, 11.315], [5.07, 1.144, 6.41], [5.334, 5.141, 7.428], [0.943, 0.094, 14.176], [5.411, 8.378, 11.896], [5.752, 1.696, 10.129], [7.511, 5.92, 9.285], [7.746, 10.481, 5.797], [3.649, 1.097, 5.612], [9.071, 6.394, 5.564], [5.084, 5.08, 10.165], [5.078, 3.3, 12.092], [9.815, 1.931, 7.297], [0.899, 1.515, 5.197], [5.318, 0.764, 12.606], [9.45, 4.824, 7.626], [9.256, 0.728, 8.236], [8.181, 7.773, 7.724], [7.981, 8.925, 5.358], [4.128, 5.797, 12.508], [7.522, 2.094, 11.869], [8.751, 1.072, 5.08], [7.49, 4.799, 13.867], [5.868, 8.013, 9.352], [1.053, 3.204, 9.559], [7.235, 8.984, 18.757], [7.073, 9.288, 23.24], [2.779, 4.211, 15.285], [8.823, 6.704, 22.141], [5.32, 1.452, 22.138], [3.268, 4.061, 18.423], [5.32, 6.702, 22.142], [8.763, 3.93, 13.464], [5.993, 5.787, 16.213], [5.204, 10.436, 15.405], [7.014, 4.952, 19.48], [10.542, 1.589, 17.735], [1.819, 0.083, 23.61], [8.839, 1.161, 19.8], [0.076, 5.295, 21.662], [1.66, 4.005, 19.515], [0.072, 9.291, 23.241], [1.82, 6.702, 22.146], [0.068, 10.545, 21.657], [5.335, 10.563, 17.933], [3.518, 2.042, 17.931], [3.569, 10.54, 21.654], [0.072, 4.038, 23.243], [7.072, 2.565, 21.851], [1.819, 2.889, 23.666], [5.506, 6.637, 20.048], [8.806, 7.705, 18.386], [8.367, 8.357, 16.507], [9.017, 3.997, 19.364], [8.822, 8.14, 23.668], [3.107, 6.149, 17.899], [5.32, 0.081, 23.611], [6.951, 0.36, 19.317], [0.072, 7.821, 21.851], [6.825, 3.22, 18.25], [5.018, 4.448, 19.38], [8.819, 0.081, 23.615], [3.571, 7.023, 19.573], [8.822, 1.453, 22.14], [3.572, 9.288, 23.239], [6.501, 9.343, 16.636], [1.821, 8.142, 23.669], [1.898, 1.129, 20.092], [3.303, 2.329, 15.212], [7.073, 10.538, 21.655], [3.57, 7.814, 21.853], [8.76, 6.486, 20.025], [7.142, 9.115, 14.535], [1.653, 6.698, 20.101], [3.62, 0.328, 19.269], [0.071, 2.573, 21.848], [0.243, 0.284, 19.331], [0.122, 7.165, 15.241], [7.072, 7.815, 21.852], [8.818, 5.331, 23.612], [1.836, 1.517, 16.626], [3.569, 8.818, 18.933], [0.64, 1.687, 14.58], [5.321, 2.889, 23.665], [3.567, 5.288, 21.659], [0.162, 5.244, 19.581], [5.299, 1.228, 20.089], [7.069, 5.289, 21.657], [3.57, 2.566, 21.851], [5.319, 5.33, 23.615], [3.57, 4.037, 23.242], [8.823, 2.889, 23.668], [1.818, 1.454, 22.137], [1.814, 3.727, 16.884], [5.322, 8.14, 23.666], [7.071, 4.037, 23.24], [1.821, 5.332, 23.622], [8.761, 2.583, 17.897], [0.849, 4.468, 14.597], [1.988, 10.445, 17.911], [7.24, 6.032, 17.792], [10.092, 9.768, 14.092], [7.622, 0.911, 17.333], [8.992, 8.154, 14.574], [9.195, 3.668, 16.31], [5.478, 2.117, 16.402], [4.497, 4.406, 16.57], [1.679, 10.0, 11.046], [10.199, 6.146, 17.773], [1.873, 10.228, 15.462], [3.838, 8.373, 13.973], [3.151, 6.221, 14.947], [10.516, 3.155, 13.3], [5.696, 6.584, 14.398], [5.448, 9.569, 13.584], [2.933, 8.285, 16.432], [9.983, 5.397, 15.873], [1.972, 10.482, 12.912], [5.278, 7.754, 16.682], [8.83, 7.645, 12.668]]}, "notes_on_the_results": {"known_limit": "Where our DFT code holds a lanthanide's 4f shell in the core, it uses pslibrary's PAW files with an added f projector. That projector was set by agreement with VASP, so a repeat in VASP isn't wholly independent. "}, "run_times": ["melt and quench of 2 cells with the learned potential PET-MAD, 64 runs (167 atoms): 2,183 to 5,127 s each on 4 vCPUs (AMD EPYC, Intel Xeon).", "r²SCAN relaxation in our DFT code, 128 runs (167 atoms): 126 to 1,354 s each on 16 vCPUs (AMD EPYC, Intel Xeon).", "HSE06 single point in our DFT code, 3 runs (167 atoms): 932 to 1,155 s each on 16 vCPUs (Intel Xeon)."]}